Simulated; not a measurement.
{"formula": "InSiSe3", "space_group": "C2/m", "property": "electric field gradients and quadrupole couplings", "method": {"name": "r²SCAN+rVV10", "program": "dft", "known_error": "In our tests on 74 crystals, 83 quadrupole couplings of various elements lay typically 10% from the measured ones, and within 25% four times in five, though small ones can be far off."}, "notes": ["The gradients are for atoms at rest. Vzz is the tensor's principal value of largest size. A coupling is the size of eQVzz/h, for the isotope's tabulated quadrupole moment Q (Stone, IAEA, INDC(NDS)-0833, 2021). A site's number counts its element's sites in the structure's order.", "Spin–orbit coupling is left out, which can move the gradients at and beside In. In our tests it moved some heavy elements' by next to nothing, and Bi's in Bi₂Se₃ by over half."], "caution": "The crystal's structure or ground state is in some doubt; see the notes after the results.", "values": {"sites": {"In": {"Vzz_1e21_V_per_m2": -9.44, "asymmetry": 0.09, "Vzz_axis": "at 58° to its shortest bond (to Se)", "isotope": "115In", "quadrupole_coupling_size_MHz": 176, "highest_NQR_line_MHz": 29.4}, "Si": {"Vzz_1e21_V_per_m2": -0.88, "asymmetry": 0.0}, "Se1": {"Vzz_1e21_V_per_m2": -38.9, "asymmetry": 0.61}, "Se2": {"Vzz_1e21_V_per_m2": 23.1, "asymmetry": 0.7}, "Se3": {"Vzz_1e21_V_per_m2": 21.3, "asymmetry": 0.27}}}, "structure": {"cell": {"a": 13.063, "b": 3.724, "c": 10.424, "beta": 91.78}, "sites": [["In", "4i", 0.0912, 0, 0.4362], ["Si", "4i", 0.403, 0, 0.2054], ["Se", "4i", 0.1432, 0, 0.9197], ["Se", "4i", 0.3118, 0, 0.3888], ["Se", "4i", 0.4239, 0, 0.7574]], "relaxed_in": "r²SCAN+rVV10", "starting_structure": "a calculated one from the Alexandria database"}, "ground_state": {"method": "r²SCAN+rVV10", "program": "dft", "energy_above_hull_meV_per_atom": 112, "magnetic_order": "none"}, "notes_on_the_results": {"notes": ["By Löwdin's projections, In's p orbital along the axis of Vzz holds 0.64 electrons, and the two across it 0.50 each on average. These counts move charge from anions to cations, so they compare only between sites with like neighbours, and to about 0.03 electron. In our tests an imbalance of under 0.2 electron followed the gradient poorly.", "The remaining notes are on the crystal's structure and ground state.", "The crystal lies 112 meV per atom above another structure of this formula, one built by analogy with a form of InSiTe₃, in space group P-31m.", "At its size, the gap in r²SCAN+rVV10 is typically 20 to 40% too narrow, by our tests, and can be under half the real one."]}, "run_times": {"this_property": ["r²SCAN+rVV10 single point with electric field gradients (10 atoms, 160 k-points): 10 s on 16 vCPUs (AMD EPYC).", "r²SCAN+rVV10 single point (10 atoms, 160 k-points): 10 s on 16 vCPUs (AMD EPYC).", "Together these used 5.3 vCPU-minutes."]}}